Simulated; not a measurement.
{"step": "H2* → 2 H*", "face": "Mo(321)", "about": "Part of a network of reactions for the thermal atomic layer deposition of Mo on itself. The slab was cut from the crystal at rev-vdW-DF2's lattice (a = 3.149 Å), and is 8.2 Å thick, with its lowest 45% of atoms held. It has narrow (110) terraces, between close-packed steps. In rev-vdW-DF2's tests of this slab with Cl, CO and an adatom, a finer k-mesh than the energies' moved an energy of adsorption by up to 0.02 eV (0.9%), a wider cell (where the site was the same) by 0.010 eV (0.5%), and more held layers by 0.007 eV (0.4%), where the percentages are of those energies' mean size.", "method": "Plane-wave PAW DFT in our DFT code. rev-vdW-DF2 made the structures and vibrations, from starts that learned potentials proposed, and r²SCAN+rVV10, optB88-vdW and RPBE are single points on those structures. optB88-vdW is close kin to rev-vdW-DF2, so their agreement shows little, and RPBE has no dispersion, so it binds large fragments too weakly. A star marks what is adsorbed. Each fragment is alone in its cell on a clean face, where a film that grows is crowded and rough. Energies are electronic, with no zero-point energy unless they say so. The slab is Mo66, with its lowest 30 atoms held, in a cell of 1.11 nm² by 22.5 Å, with a dipole correction. Its k-mesh is 2×2 shifted for structures and 3×3 for energies, which are extrapolated from a Gaussian smearing of 0.2 eV. Each energy had a search for lower electronic states. rev-vdW-DF2's also tested for a magnet, and the other methods have spin only where it found one. Wavenumbers are with the slab held still, so by the reduced mass the stretch of a bond to one of its atoms is too low, by up to about half where that atom is much the lighter. Reactants and products are each at their lowest found, and apart, from runs that aren't among those timed here. For a metal complex that any cycle doses, a whole silane, H2, O2, O3 and N2O, that is only among the forms in which it lands from the gas. Free molecules and solids were relaxed in rev-vdW-DF2 too, in cells and meshes of their own, and each method has one cutoff for them and the slab. Atoms count as bonded within 1.22 times the sum of their covalent radii plus 0.1 Å, and hollows of different stacking aren't told apart.", "search": "The learned potential PET-MAD began 18 scans and 40 guesses with the bonds half made, and refined the lowest, which it also tried at 24 other places. Another learned potential climbed from 32 copies of the lowest tops. DFT tried 4 of the lowest paths, and a lower one may exist. Moves between sites and conformers are taken to be faster than the step. One calculator jumped between all these structures, which is the likely cause of any warning on its trajectory's energy.", "known_errors": ["Against 15 barriers of small molecules on Ru, Rh, Ir and NiAl, derived from measurements (three are those of functionals that match molecular beams, one of them RPBE), the mean absolute error was 0.41 eV (46% of the mean size) in rev-vdW-DF2, 0.50 (55%) in r²SCAN+rVV10, 0.35 (39%) in optB88-vdW and 0.16 (18%) in RPBE. On average rev-vdW-DF2 put the 7 from the gas 0.56 eV (77%) too low, the 5 splittings on the surface 0.29 eV (31%) too low and the 3 recombinations 0.28 eV (22%) too high. In rev-vdW-DF2, 29 differences between them of over 0.2 eV (0.87 on average) were 58% off, and 86% had the right sign. So rev-vdW-DF2 missed our pass mark (0.2 eV and 25%, with differences under 50% off and 85% right in sign). RPBE met it. Trends between faces are barely tested. No measured case had a halogen, a precursor or a large ligand, or was on Mo or a silicide.", "A random 162 steps were searched again on PET-MAD alone, about three times as hard and from another seed. In rev-vdW-DF2 its top was over 0.1 eV lower (about 14% of a typical barrier) in 24, and that much higher in 11. Only 10 of the lower ones were converged saddles that lead to the products, and those were at most 0.5 eV lower.", "As a test of the program alone, VASP made r²SCAN+rVV10 single points on the same structures for 1099 steps of smaller fragments without spin. Its barriers differed from our DFT code's by a mean 0.004 eV (0.6% of their mean size), and by at most 0.03."], "outcome": "The top is a saddle that was converged on DFT's forces, with a negative curvature along its mode. DFT relaxations from its two sides gave the structures before and after it. Those could stop at 0.05 eV/Å, so either may be a shelf and no true minimum.", "top_above_the_reactants_eV": {"rev-vdW-DF2": 0.04, "r²SCAN+rVV10": 0.01, "optB88-vdW": 0.05, "RPBE": 0.03, "range": "0.04 eV, of values near zero (0.04 eV without RPBE)"}, "top_above_the_free_molecule_eV": {"rev-vdW-DF2": -0.4, "r²SCAN+rVV10": -0.56, "optB88-vdW": -0.35, "RPBE": -0.24, "range": "0.32 eV, 83% of their mean size (0.21 eV without RPBE)", "signs": "agree"}, "reaction_energy_eV": {"rev-vdW-DF2": -1.09, "r²SCAN+rVV10": -1.22, "optB88-vdW": -1.1, "RPBE": -1.1, "range": "0.13 eV, 12% of their mean size (0.13 eV without RPBE)", "signs": "agree"}, "rates": {"about": "By transition-state theory, at kT/h over the highest in free energy of the top and the two sides, with no tunnelling, diffusion or count of equivalent paths. Where two fragments meet, a constant is per site, and is to be multiplied by both coverages. The adsorbate's atoms vibrate harmonically on a rigid slab, with imaginary modes and those under 50 cm⁻¹ raised to that, which understates the entropy of what is loosely bound.", "°C": [200, 300, 400], "forward": {"rev-vdW-DF2_zero_point_change_to_the_top_eV": -0.08, "rev-vdW-DF2_prefactor_over_the_top_at_300_°C_per_s": "7.1e+12", "log10_rate_constant_per_s": {"rev-vdW-DF2": [13.0, 13.1, 13.1], "r²SCAN+rVV10": [13.0, 13.1, 13.1], "optB88-vdW": [13.0, 13.1, 13.1], "RPBE": [13.0, 13.1, 13.1], "range": [0.0, 0.0, 0.0], "range_without_RPBE": [0.0, 0.0, 0.0]}}, "backward": {"rev-vdW-DF2_zero_point_change_to_the_top_eV": -0.07, "rev-vdW-DF2_prefactor_over_the_top_at_300_°C_per_s": "1.6e+13", "log10_rate_constant_per_s": {"rev-vdW-DF2": [1.6, 3.8, 5.3], "r²SCAN+rVV10": [0.1, 2.6, 4.3], "optB88-vdW": [1.4, 3.6, 5.1], "RPBE": [1.5, 3.7, 5.2], "range": [1.5, 1.2, 1.0], "range_without_RPBE": [1.5, 1.2, 1.0]}}, "from_the_gas": {"about": "Of an ideal gas that is trapped at every collision, and then either leaves or takes this step, on 15 sites a nm².", "collisions_per_site_and_s_at_10_Pa": [57000.0, 52000.0, 48000.0], "log10_chance_per_collision": {"rev-vdW-DF2": [0.0, 0.0, 0.0], "r²SCAN+rVV10": [0.0, 0.0, 0.0], "optB88-vdW": [0.0, 0.0, 0.0], "RPBE": [0.0, -0.1, -0.1], "range": [0.0, 0.1, 0.1], "range_without_RPBE": [0.0, 0.0, 0.0]}}}, "in_rev-vdW-DF2": {"apart": {"H2*": "H to 1 Mo (×2)", "H*": "H to 2 Mo"}, "along_the_path": {"before": {"eV_against_the_top_on_the_structures_mesh": -0.03, "parting_H1–H2_Å": 0.88, "bonded": "H to 1 Mo (×2)"}, "top": {"eV_against_the_top_on_the_structures_mesh": 0.0, "parting_H1–H2_Å": 1.11, "bonded": "H to 1 Mo (×2)"}, "after": {"eV_against_the_top_on_the_structures_mesh": -1.13, "parting_H1–H2_Å": 2.74, "bonded": "H to 2 Mo (×2)"}}, "at_the_top": {"bonds_to_the_slab_Å": {"H1–Mo(s)": [1.81], "H2–Mo(s)": [1.83]}, "bader_charge_e": -0.39, "bader_charges_e": {"H1": -0.18, "H2": -0.2}, "work_function_eV": {"clean": 4.45, "with_it": 4.54}, "d_band_centre_of_the_bonded_atoms_when_clean_eV": -0.15, "largest_move_of_a_slab_atom_Å": 0.07, "wavenumbers_cm-1": "840i 216 420 610 1544 1669", "structure_Å": "H1 0.00 0.00 1.86; H2 -0.79 0.70 1.52; Mo(s) -0.10 -0.17 0.06"}}, "doubts": ["Some of these results are doubtful; see the notes after them."], "notes_on_the_results": {"doubts": ["On PET-MAD the molecule broke as it landed in 8 of 40 tries, so it probably also has a faster way to split than this one."]}, "run_times": ["a search for a fragment's poses with the learned potential PET-MAD (68 atoms): 191 s on 16 vCPUs (AMD EPYC).", "a search for a step's saddles with the learned potential PET-MAD (68 atoms): 224 s on 16 vCPUs (AMD EPYC).", "rev-vdW-DF2 search for a saddle and its ends in our DFT code, with the learned potential PET-MAD choosing the steps, 2 runs (68 atoms): 364 to 1,072 s each on 16 vCPUs (AMD EPYC).", "rev-vdW-DF2 relaxation of a slab in our DFT code (66 atoms): 29 s on 16 vCPUs (AMD EPYC).", "rev-vdW-DF2 single point on a slab in our DFT code, with a search for lower electronic states, 3 runs (66 to 68 atoms): 15 to 429 s each on 16 vCPUs (AMD EPYC).", "r²SCAN+rVV10 single point on a slab in our DFT code, with a search for lower electronic states, 2 runs (66 to 68 atoms): 109 to 209 s each on 16 vCPUs (AMD EPYC).", "optB88-vdW single point on a slab in our DFT code, with a search for lower electronic states, 2 runs (66 to 68 atoms): 31 to 53 s each on 16 vCPUs (AMD EPYC).", "RPBE single point on a slab in our DFT code, with a search for lower electronic states, 2 runs (66 to 68 atoms): 29 to 67 s each on 16 vCPUs (AMD EPYC).", "searches for saddles and their ends with a learned potential, and not DFT (68 atoms): 20 s on one shared H100.", "rev-vdW-DF2 force constants of an adsorbate by finite differences in our DFT code (68 atoms): 215 s on 16 vCPUs (AMD EPYC)."]}